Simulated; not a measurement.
{"formula": "CsLiPm2S4", "space_group": "Cmcm", "property": "refractive index and optical absorption", "method": {"name": "r²SCAN+rVV10 by independent particles, moved to HSE06's gap, without excitons, local fields, phonons or spin–orbit coupling", "program": "our DFT code", "known_error": "We have no test with 4f electrons held in the core, and in our tests on 54 other crystals with direct gaps over 1.2 eV, it missed the refractive index measured below the gap by 3% on average."}, "notes": ["The 4f electrons of Pm are held in the core, so every transition from or to them is missing, and the real crystal can absorb light below these onsets.", "The onsets share the error of HSE06's gap. In our tests on six semiconductors with 4f electrons in the core, HSE06's gap was narrower than the measured one, mostly an edge of absorption, by 0.35 eV on average and by up to 0.6.", "Coordinates of k are in the reciprocal axes of the conventional cell.", "The remaining notes are on the crystal's structure and ground state.", "Pm is calculated as trivalent, with its 4f electrons held in the core, so their moment and levels are left out. Its PAW file is pslibrary's, regenerated with an added f projector that was set by agreement with VASP.", "The gap in r²SCAN+rVV10 is usually too narrow, but the 4f levels that are left out, above all Pr's and Tb's, can really lie inside a wide gap, and make the real one narrower still."], "structure": {"cell": {"a": 4.149, "b": 14.063, "c": 14.291}, "sites": [["Cs", "4c", 0, 0.1045, 0.25], ["Li", "4c", 0, 0.8268, 0.25], ["Pm", "8f", 0, 0.3659, 0.0593], ["S", "4a", 0, 0, 0], ["S", "4c", 0, 0.4112, 0.25], ["S", "8f", 0, 0.2583, 0.6054]], "relaxed_in": "r²SCAN+rVV10", "starting_structure": "a calculated one from the Alexandria database"}, "values": {"refractive_index_at_long_wavelengths": 2.26, "electronic_permittivity": 5.09, "refractive_index_at_589_nm": 2.38, "refractive_index_at_589_nm_by_polarisation": {"along a": 2.41, "along b": 2.35, "along c": 2.38}, "birefringence_at_long_wavelengths": 0.049, "birefringence_at_589_nm": 0.067, "abbe_number": null, "onset_of_direct_absorption_at_1_per_μm_eV": 3.12, "onset_above_band_gap_eV": 0.44, "onset_of_direct_absorption_at_10_per_μm_eV": 3.55, "direct_absorption_at_589_nm_per_μm": 0, "efficiency_of_an_ideal_solar_cell_0.5_μm_thick_by_direct_absorption_percent": 3.3}, "ground_state": {"method": "r²SCAN+rVV10", "program": "our DFT code", "energy_above_hull_meV_per_atom": 0, "magnetic_order_without_4f_moments": "none"}, "notes_on_the_results": {"notes": ["Every transition is moved up by 0.57 eV, which makes the least direct gap 2.73 eV, as in HSE06. The band gap in HSE06 is 2.68 eV, and without phonons nothing is absorbed between the two.", "The transition across r²SCAN+rVV10's least direct gap, at a point near k = (0, 1, 0.22), is forbidden or nearly so: its Kane energy 2|p|²/m is under 0.01 eV. The first transition at that point whose mean Kane energy is 1 eV or more lies 0.84 eV higher.", "Direct absorption that is under 1 per μm, but can still matter in a thick piece, begins at the least direct gap of 2.73 eV.", "Some polarisation reaches 1 per μm at 3.10 eV, and at 3.33 eV all of them do, a spread of 0.23 eV. By axis, it is first reached at 3.10 eV along a, 3.30 eV along b and 3.33 eV along c.", "Up to 10 eV, the mean ε₂, smoothed by 0.1 eV, has peaks of 6.4 at 4.6 eV and 7.0 at 6.8 eV.", "The mean index rises by 0.1086 from 656 to 486 nm, for an Abbe number of 12.7, which doesn't count, since the crystal absorbs at or near those wavelengths.", "Sunlight (AM1.5G) offers 4.2 mA/cm² above the band gap of 2.68 eV, of which a film 500 nm thick on a mirror, with no reflection at its front, absorbs 1.5 by direct transitions. With only the radiative loss of a perfect absorber with that gap, a film's efficiency would be 3.3%."]}, "run_times": {"this_property": ["Our DFT code, HSE06 single point with band energies (16 atoms, 24 k-points, bands at 6 k-points): 4.7 min on 16 vCPUs (Intel Xeon).", "Our DFT code, r²SCAN+rVV10 single point with independent-particle optics (16 atoms, 48 k-points, 24-point k-mesh for the optics, 154 bands, k·p interpolation between the k-points): 2.6 min on 4 vCPUs (Intel Xeon).", "Our DFT code, r²SCAN+rVV10 single point with independent-particle optics (16 atoms, 48 k-points, 1 k-point for the optics, 49 empty bands): 60 s on 4 vCPUs (Intel Xeon).", "Together these used 90 vCPU-minutes."]}}